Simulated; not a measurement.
{"formula": "Al2CS", "space_group": "I-42d", "property": "point defect", "of": {"defect": "Er on Al's site"}, "method": {"name": "r²SCAN supercell at one k-point, searched from several starting structures in PBEsol, corrected for its size, and set against HSE06's band edges, with the 4f electrons of Er held in the core, as many as Er³⁺ has", "program": "VASP 6.6.1, with our DFT code for the band edges and the permittivity, and pydefect 0.10.1 for the correction", "known_error": "This sort of defect wasn't checked systematically, but donors' levels deeper than 0.1 eV were 0.4 eV from measured ones on average, and anion vacancies' 0.6 eV; any level at which the 4f shell of Er gains or loses an electron is missing, and so is any charge that needs one; formation energies were 0.5 eV off for Schottky and Frenkel pairs, nearly all in halides, and a like calculation of neutral oxygen vacancies was 0.8 eV off."}, "notes": ["Charges from +2 to −2 were calculated, in a supercell of 64 atoms whose images lie 10.0 Å apart. There, at one mean-value k-point, away from Γ, VASP relaxed 16 defect structures with PBEsol, and then, with r²SCAN, the best at each charge that the defect held. A relaxation stops, often at its first step in the second functional, once it is predicted to gain under 4 meV more in the first or 8 meV in the second, and that gain is counted. One that runs out of steps may have up to 50 meV left. The size correction (after Kumagai and Oba) uses a static permittivity of 8.9 to 10.4 by axis.", "Aligned by the mean electrostatic potential, HSE06's valence-band top lies 0.47 eV below r²SCAN's, and its conduction-band bottom 0.01 eV below r²SCAN's, whose gap is 2.07 eV with the supercell's settings. Unless it is said below, a deep level stays put while those edges move, so its depth changes by that edge's shift.", "The remaining notes are on the crystal's structure and ground state.", "The gap in r²SCAN is typically 20 to 30% too narrow, by our tests."], "caution": "Some of these results are doubtful; see the notes after them.", "values": {"host_band_gap_eV": 2.52, "stable_charges": [2, 1, 0], "transition_levels": [{"charges": "+2/+1", "above_valence_band_eV": 0.19, "below_conduction_band_eV": 2.34}, {"charges": "+1/0", "above_valence_band_eV": 0.88, "below_conduction_band_eV": 1.65}], "formation_energy_with_fermi_level_at_valence_band_top_eV": {"+2": 1.64, "+1": 1.83, "0": 2.71}, "formation_energy_with_fermi_level_in_mid_gap_eV": 2.71, "growth_for_these_energies": {"favours_the_defect": "most", "chemical_potentials_from_elements_at_0_K_eV": {"Er": -2.48, "Al": 0.0}, "in_equilibrium_with": ["solid Al₄C₃ from the Materials Project", "solid Er₂S₃ (structure by analogy)"]}, "unpaired_electrons_outside_4f_shells": {"+2": 0, "+1": 1, "0": 0}, "capture_of_a_carrier": {"charge_before": 1, "captures": "electron", "zero_phonon_line_eV": 1.65, "relaxation_energy_eV": 0.49, "mean_phonon_energy_meV": 42, "huang_rhys_factor": 11.9, "classical_barrier_to_nonradiative_capture_eV": 0.67, "emission_peak_if_radiative_eV": 1.15, "emission_width_at_300_K_eV": 0.41}}, "structure": {"cell": {"a": 5.015, "c": 9.68}, "sites": [["Al", "8d", 0.1762, 0.25, 0.125], ["C", "4a", 0, 0, 0], ["S", "4b", 0, 0, 0.5]], "relaxed_in": "r²SCAN", "starting_structure": "a calculated one from the Open Quantum Materials Database"}, "ground_state": {"method": "r²SCAN", "program": "our DFT code", "energy_above_hull_meV_per_atom": 0, "magnetic_order": "none"}, "notes_on_the_results": {"notes": ["At a charge of 0, it has 2 C at 2.23 Å and 2 S at 2.54 Å, where Al had 2 C at 1.95 Å and 2 S at 2.38 Å. At a charge of +1, with one unpaired electron and 83% of the atoms' spin on one Er and two C, it has 2 C at 2.22 Å and 2 S at 2.58 Å, where Al had 2 C at 1.95 Å and 2 S at 2.38 Å. At a charge of +2, it has 2 C at 2.18 Å and 2 S at 2.68 Å, where Al had 2 C at 1.95 Å and 2 S at 2.38 Å, and lies 0.4 Å off the site.", "At a charge of +1 the defect can capture an electron from the conduction-band bottom, which frees 1.65 eV. The atoms then move, by 4.4 amu^½ Å in mass-weighted distance, and give 0.49 eV to phonons, so the emission peaks at 1.15 eV. Of that relaxation, 0.11 eV is the correction for the cell's size, mostly for the ions' polarisation beyond it. The motion and its forces are only those within the cell. By the forces that set off that motion, the phonons' mean energy is 42 meV, and so the Huang–Rhys factor is 12. That makes the band 0.34 eV wide at half its height in the cold, and 0.41 eV at 300 K. The two states' parabolas cross 0.67 eV up, which is the classical barrier to capture without light. Any error in HSE06's gap passes into these energies. Stiff modes rule the phonons' mean energy, so the Huang–Rhys factor is a lower bound. This isn't the light of a transition within Er's own d or f shells, which wasn't calculated. In our tests in GaN, this method's emission peaks were 0.15 to 0.9 eV too low.", "The 4f electrons of Er are held in the core, so any band edge, level or trapping that they would bring is left out. That near the valence-band top, and at so high a charge, (+2/+1) may not lie in the gap at all, given the error of the correction for the cell's size.", "The level (+2/+1) lies inside r²SCAN's own valence band, and would leave the gap if it moved with that edge to HSE06's. An electron that might trap itself beside it wasn't sought. This Er has no valence electron left to give once the defect's charge is 0, so at +2 the further holes are on the host's atoms. Only the nearest neighbours are listed, so longer bonds may be left out. HSE06 often makes so wide a gap too narrow, by a few tenths of an eV or, in the widest, by over 2 eV, so levels may lie further from one edge or both than is given, and one just inside the true gap may be missed. The edges' error also passes into the formation energies of charged states, and of those with a shallow or localised carrier."]}, "run_times": {"this_property": ["Our DFT code, r²SCAN single point (8 atoms, 75 k-points): 3 s on 4 vCPUs (AMD EPYC 9R45).", "Our DFT code, HSE06 single point with band energies (8 atoms, 75 k-points, bands at 2 k-points): 16 s on 16 vCPUs (Intel Xeon).", "Our DFT code, r²SCAN single point with band energies (8 atoms, 147 k-points, bands at 4 k-points): 3 s on 4 vCPUs (AMD EPYC 9R45).", "Our DFT code, r²SCAN DFPT Γ-point phonons, permittivity and Born charges with their ground state (8 atoms, 128 k-points, further k-points of its own for the field's response): 12 s on 16 vCPUs (Intel Xeon).", "pydefect, finite-size charge corrections, 20 runs: 2 to 3 s each on 4 vCPUs (AMD EPYC), summing to 54 s.", "Its runs, timed or not, include those on the perfect crystal, and any on an element, but not those behind its hull of competing phases."]}}